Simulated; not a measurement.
{"formula": "TbVO4", "space_group": "I4_1/amd", "property": "lattice thermal conductivity", "of": {"temperature_K": 600}, "method": {"name": "the phonons' Boltzmann equation with three-phonon, four-phonon and isotope scattering, and wave-like tunnelling between branches, on forces from r²SCAN", "program": "Our DFT code, phono3py 4.13 and FourPhonon 1.3, with our own scripts for the force constants", "known_error": "In our test of r²SCAN near 300 K on 7 crystals with such strongly damped phonons, it was typically a factor of 1.4 from the measured value, and mostly too low."}, "notes": ["The conductivity is a mean over directions, for the perfect lattice as it is at 0 K, whether or not that survives to this temperature.", "The force constants were fitted to the forces in 76 randomly displaced supercells, with Born charges found by perturbation theory in our DFT code with r²SCAN.", "The strongest bonds set the cubic forces' share, which says little of a loosely held atom.", "The carriers' medians are weighted by the heat that each mode carries, and that of the free path needn't be the product of the other two. These medians follow whichever modes still carry the heat, so more scattering can raise them.", "Branches are counted from the lowest at each wavevector.", "The phonons' mesh has 686 wavevectors, and a listed mode's share of the heat is that of all its equivalent wavevectors together. The modes nearest Γ also stand for the longer waves that the mesh misses, so their shares, and those of the lowest frequencies, depend on the mesh.", "Tunnelling between branches is in the conductivity, and is left out of the shares of the heat and of the medians.", "The 4f levels of Tb, which scatter phonons and hold heat in a real crystal, are left out.", "Wavevectors q are in the reciprocal axes of the conventional cell.", "Our tests of these vibrations against measurement had no crystal with a partly filled 4f shell in the core.", "The remaining notes are on the crystal's structure and ground state.", "Tb is calculated as trivalent, with its 4f electrons held in the core, so their moment and levels are left out. Its PAW file is pslibrary's, regenerated with an added f projector that was set by agreement with VASP.", "Tb's filled 4f level can really lie above the anions' bands, and narrow the gap greatly.", "The gap in r²SCAN is usually too narrow, unless a real 4f level lies inside it."], "caution": "Some of these results are doubtful; see the notes after them.", "values": {"conductivity_W_per_m_K": 4.3, "conductivity_by_axis_W_per_m_K": {"a": 3.9, "b": 3.9, "c": 5.0}, "isotopically_pure_conductivity_W_per_m_K": 4.3, "conductivity_in_100_nm_grains_W_per_m_K": 3.4, "conductivity_by_axis_within_one_100_nm_grain_W_per_m_K": {"a": 3.1, "b": 3.1, "c": 4.1}, "frequency_below_which_heat_is_carried_in_100_nm_grains_cm-1": {"50%": 72, "90%": 315}, "percent_of_heat_by_the_lowest_three_branches_in_100_nm_grains": 73, "lattice_thermal_diffusivity_mm2_per_s": 1.5, "isochoric_heat_capacity_MJ_per_m3_K": 2.8, "heat_carriers": {"median_free_path_nm": 18, "median_speed_km_per_s": 3.1, "median_lifetime_ps": 5.2, "percent_of_heat_capacity_that_carries_half_the_heat": 1.2}, "frequency_below_which_heat_is_carried_cm-1": {"50%": 64, "90%": 234}, "percent_of_heat_by_frequency_cm-1": {"0 to 50": 30, "50 to 100": 46, "100 to 150": 9, "150 to 200": 4, "200 to 250": 1, "250 to 300": 1, "300 to 350": 3, "350 to 400": 1, "over 400": 4}, "percent_of_heat_by_branch": {"1": 35, "2": 25, "3": 18, "4": 1, "5": 2, "6": 3, "7 to 36": 16}, "modes_that_carry_the_most_heat": [{"branch": 3, "at": "q = (1/7, 0, 1/7)", "equivalent_wavevectors": 8, "frequency_cm-1": 66, "speed_km_per_s": 6.5, "lifetime_ps": 7.1, "percent_of_heat": 3.8}, {"branch": 1, "at": "q = (1/7, 0, 0)", "equivalent_wavevectors": 4, "frequency_cm-1": 11, "speed_km_per_s": 1.7, "lifetime_ps": 170, "percent_of_heat": 3.3}, {"branch": 3, "at": "q = (1/7, 0, 0)", "equivalent_wavevectors": 4, "frequency_cm-1": 44, "speed_km_per_s": 6.4, "lifetime_ps": 12, "percent_of_heat": 3.2}, {"branch": 1, "at": "q = (1/7, 0, 1/7)", "equivalent_wavevectors": 8, "frequency_cm-1": 25, "speed_km_per_s": 2.7, "lifetime_ps": 29, "percent_of_heat": 2.7}, {"branch": 2, "at": "q = (1/7, 0, 0)", "equivalent_wavevectors": 4, "frequency_cm-1": 19, "speed_km_per_s": 2.9, "lifetime_ps": 44, "percent_of_heat": 2.5}, {"branch": 3, "at": "q = (1/7, 1/7, 1/7)", "equivalent_wavevectors": 8, "frequency_cm-1": 72, "speed_km_per_s": 6.0, "lifetime_ps": 5.9, "percent_of_heat": 2.4}, {"branch": 2, "at": "q = (1/7, 0, 1/7)", "equivalent_wavevectors": 8, "frequency_cm-1": 41, "speed_km_per_s": 4.1, "lifetime_ps": 10, "percent_of_heat": 2.3}, {"branch": 2, "at": "q = (2/7, 1/7, 0)", "equivalent_wavevectors": 8, "frequency_cm-1": 47, "speed_km_per_s": 5.2, "lifetime_ps": 8.6, "percent_of_heat": 2.2}], "heat_capacity_weighted_anharmonic_linewidth_percent_of_frequency": 4.4, "cubic_forces_at_classical_thermal_displacements_percent_of_harmonic": 19, "four_phonon_percent_of_heat_carrying_phonons_scattering": 11, "tunnelling_percent_of_conductivity": 11}, "structure": {"origin_choice": 2, "cell": {"a": 7.157, "c": 6.291}, "sites": [["Tb", "4a", 0, 0.75, 0.125], ["V", "4b", 0, 0.25, 0.375], ["O", "16h", 0, 0.0667, 0.2015]], "relaxed_in": "r²SCAN", "starting_structure": "a measured one from the Crystallography Open Database"}, "ground_state": {"method": "r²SCAN", "program": "our DFT code", "energy_above_hull_meV_per_atom": 0, "magnetic_order_without_4f_moments": "none"}, "notes_on_the_results": {"notes": ["The conductivity would be 15% higher without four-phonon scattering, and 1% higher in the relaxation-time approximation.", "Our own correction for the longest sound waves, which phono3py's mesh samples poorly, gives 10% of the conductivity.", "The grains' walls are taken to scatter every phonon. The conductivity in grains includes 0.48 W/(m K) of tunnelling, which was calculated again with the walls' scattering added to the modes' widths. The values by axis within one grain include tunnelling.", "Tunnelling isn't calculated again for the mean values without four-phonon scattering and with one isotope of each element, but is held at 0.48 W/(m K).", "By the fitted force constants, the lowest optical mode at Γ is 90 cm⁻¹, moving the atoms mostly perpendicular to c, with 100% of its kinetic energy on O; and the lowest mode of the waves that double the cell, at the zone-boundary point q = (0, 0, 1), is 49 cm⁻¹, moving the atoms mostly perpendicular to c, with 64% of its kinetic energy on Tb, 19% on O and 17% on V. A mode can be low because its atoms are heavy, so these shares needn't show which atom is held most loosely.", "At 600 K its phonons are strongly damped. Heat then also shifts their frequencies, which is left out, and can change the value by a third or more.", "A separate calculation of its harmonic spectrum, by frozen waves, found no imaginary mode at its own wavevectors.", "The remaining notes are on the crystal's structure and ground state.", "An estimate puts this formula's other structure higher. It rests on a stored DFT result in our DFT code's r²SCAN+rVV10, shifted by a fit to the scale of our DFT code's r²SCAN. Only the shift depends on a structure that a learned potential relaxed."]}, "run_times": {"this_property": ["Drawing of randomly displaced supercells: 2 s on 4 vCPUs (AMD EPYC).", "Our DFT code, r²SCAN single point, 80 runs: from 6 s (36 atoms, 2×2×2 k-mesh) to 52 s (60 atoms, 4 k-points) on 4 vCPUs, summing to 25 min.", "Our DFT code, r²SCAN DFPT permittivity and Born charges with their ground state (12 atoms, 4×4×4 k-mesh): 78 s on 4 vCPUs (Intel Xeon 6975P-C).", "phono3py and FourPhonon, phonon Boltzmann transport with three-phonon scattering and randomly sampled four-phonon processes, after a fit of force constants to given forces (12 atoms, 686 three-phonon q-points): 3.2 min on 16 vCPUs (AMD EPYC).", "Together these used 2.6 vCPU-hours."]}}